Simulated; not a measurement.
{"formula": "K2NaGaAs2", "space_group": "Ibam", "property": "large polarons", "method": {"name": "r²SCAN+rVV10, by Fröhlich's model and Feynman's solution of it, from the band masses, the Born charges and the vibrations at Γ, with the response to a field in r²SCAN", "program": "dft", "known_error": "In our tests on six simple semiconductors and halides, the electrons' coupling lay within 20% of the value that follows from measurements in five (listed by Devreese, arXiv:cond-mat/0004497) and was half of it in CuCl (whose measured phonon we took from memory), and holes, edges of d or f bands and compounds of Pb, Bi or Po weren't tested."}, "notes": ["Spin–orbit coupling is left out. Where an edge is made of the levels of As, other than s levels, it can change that carrier's mass severalfold, and the other values change with the mass.", "Masses are in electron masses, at the polar phonons' energy from each band edge, and α is the Fröhlich coupling. The model leaves out short-range forces, which can trap a carrier whatever its α.", "Here k is in the reciprocal vectors of the cell that is given.", "The remaining notes are on the crystal's structure and ground state.", "The gap in r²SCAN+rVV10 is typically 20 to 30% too narrow, by our tests."], "caution": "Some of these results are doubtful; see the notes after them.", "values": {"electron_frohlich_coupling": 0.658, "electron_polaron_binding_meV": 15, "electron_polaron_mass_m_e": 0.18, "hole_frohlich_coupling": null, "hole_polaron_binding_meV": null, "hole_polaron_mass_m_e": null, "mean_longitudinal_polar_phonon_meV": 23}, "structure": {"cell": {"a": 6.671, "b": 14.743, "c": 6.535}, "sites": [["K", "8j", 0.2401, 0.1727, 0], ["Na", "4a", 0, 0, 0.25], ["Ga", "4b", 0.5, 0, 0.25], ["As", "8j", 0.2032, 0.4046, 0]], "relaxed_in": "r²SCAN+rVV10", "starting_structure": "a measured one from the Crystallography Open Database"}, "ground_state": {"method": "r²SCAN+rVV10", "program": "dft", "energy_above_hull_meV_per_atom": 0, "magnetic_order": "none"}, "notes_on_the_results": {"notes": ["ε∞ is 6.46 and ε₀ is 11.5, and 1/ε∞ − 1/ε₀, as a mean over directions, is 0.0672. The longitudinal polar modes that screen most lie between 13 and 29 meV.", "Electrons, at Γ: the conductivity mass is 0.16, and α uses ⟨√m⟩² = 0.16. Summed over the polar modes, α is 0.66, and with a mean phonon of 23 meV the length √(ħ/2mω) is 32.7 Å. The polaron is bound by 15.1 meV, and its mass is 0.18. Another valley at a point near k = (0, 1, 0.26), 0.11 eV further from the gap, is left out.", "Holes, at Γ: the conductivity mass is 0.66, and α uses ⟨√m⟩² = 1.1. Summed over the polar modes, α is 1.79, and with a mean phonon of 23 meV the length √(ħ/2mω) is 12.4 Å. The polaron is bound by 41.2 meV, and its mass is 1.4. With the band's anisotropy, the coupling is taken to add to the polaron's mass as α = 3.53 would in a round band. By direction and band, the masses run from about 0.18 to 7.3 or more, so one mass stands for them only roughly. None of these numbers for the holes counts as a value, since in r²SCAN+rVV10 another valley at a point near k = (0.32, 0, 0), or a flat stretch of the band, lies within 0.05 eV of their edge, and the model leaves that out.", "With so narrow a calculated gap, ε∞ and a light band's mass can be far off, and the polarons' values with them."]}, "run_times": {"this_property": ["r²SCAN+rVV10 finite-difference Γ-point phonons with their ground state (12 atoms, 75 k-points): 1.8 min on 16 vCPUs (Intel Xeon).", "r²SCAN DFPT permittivity and Born charges with their ground state (12 atoms, 75 k-points, further k-points of its own for the field's response): 4.5 min on 4 vCPUs (Intel Xeon Platinum 8488C).", "r²SCAN+rVV10 single point with band energies (12 atoms, 32 k-points, bands at 56 k-points): 8 s on 16 vCPUs (AMD EPYC).", "r²SCAN+rVV10 single point with band energies, 6 runs (12 atoms, 32 k-points): from 14 s (bands at 7 k-points) to 22 s (bands at 10 k-points) on 4 vCPUs (Intel Xeon), summing to 1.7 min.", "Together these used 56 vCPU-minutes."]}}